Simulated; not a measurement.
{"formula": "MgNi3C", "space_group": "Pm-3m", "property": "sound speeds, the Debye temperature, and rough estimates of the thermal conductivity", "method": {"name": "Christoffel's equation for sound, starting from the crystal as relaxed in MS2", "program": "VASP 6.6.1", "in_general": "The elastic constants, from strained cells in the ground state's own method, give the speeds and the Debye temperature. Cahill's model gives the conductivity of a glass, and Slack's formula a rough one for the crystal, with no scattering calculated and the anharmonicity guessed from Poisson's ratio. In our test on 51 measured crystals, with r²SCAN's elastic constants, Slack's was typically off by a factor of 2.6, either way. The ground state's own program gives the stresses. Our own scripts fit the elastic constants to them, and apply the published formulas."}, "structure": {"cell": {"a": 3.781}, "sites": [["Mg", "1a", 0, 0, 0], ["Ni", "3c", 0, 0.5, 0.5], ["C", "1b", 0.5, 0.5, 0.5]], "relaxed_in": "MS2", "starting_structure": "a calculated one from the Materials Project"}, "values": {"longitudinal_sound_speed_of_a_polycrystal_in_km/s": null, "shear_sound_speed_of_a_polycrystal_in_km/s": null, "Debye_mean_of_the_sound_speeds_in_km/s": null, "highest_sound_speed_in_any_direction_in_km/s": null, "lowest_sound_speed_in_any_direction_in_km/s": null, "acoustic_impedance_of_a_polycrystal_in_MRayl": null, "Debye_temperature_from_the_elastic_constants_in_K": null, "least_lattice_thermal_conductivity_at_300_K_by_Cahill's_model_in_W/(m_K)": null, "lattice_thermal_conductivity_at_300_K_by_Slack's_formula_in_W/(m_K)": null}, "notes_on_the_results": {"notes": ["Sound, from the elastic constants by VASP's MS2: not settled. A strained cell lies 0.8 meV per atom higher than it would if its stress were linear in the strain, so the stresses give no reliable elastic constants. That can happen where a strain lets an open shell's orbitals or spins settle into another state, or where the crystal is near an instability."]}, "run_times": {"this_calculation": ["The learned potential PET-OMat, finite-difference Hessian to precondition DFT's relaxation, 5 runs (5 atoms): 1 s each on 4 vCPUs (Intel Xeon), summing to 5 s.", "VASP, MS2 relaxation in a fixed cell for the elastic constants, 5 runs (5 atoms, 18×18×18 k-mesh, spin-polarised, 1 step): 8.5 to 99 min each on 32 vCPUs, summing to 3.8 h.", "Together these used 120 vCPU-hours."]}}